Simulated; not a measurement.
{"formula": "Ba2Pt4SnSb3", "space_group": "P-4m2", "property": "optical response and colour of a metal", "method": {"name": "r²SCAN", "program": "dft", "known_error": "In our tests on 21 metals, its reflectance near 633 nm missed the measured one by 4 percentage points in the median, but by 19 to 28 in copper, TiN and AuAl₂, and in an earlier test by 38 in VN."}, "notes": ["The spectrum is that of independent particles, without local fields or spin–orbit coupling. The free electrons' damping isn't calculated, but taken as 0.1 eV. The transitions between bands are smeared by 0.1 eV, and their lifetimes, which would smooth peaks and dips, are left out.", "A reflectance is a flat surface's at normal incidence, and the colour is that of its mirror reflection in daylight. They and ε are means over polarisations. The film is free-standing and has that mean ε, and the sunlight is AM1.5G. The sphere is far smaller than the wavelength, and a value for a range is a mean over photon energy.", "The lowest plasmon is taken as the first energy at which ε₁ rises through zero with an ε₂ under 2, or under 5 if that zero is sharp. The strongest peak of energy loss can lie far higher. Over 8 eV ε₁ often grazes zero, so the plasmon can be many eV wide, and another zero could have counted. Its energy hasn't been tested against measurement."], "values": {"unscreened_plasma_energy_of_free_electrons_eV": 4.21, "least_unscreened_plasma_energy_over_polarisations_eV": 2.6, "polarisation_of_plasmon_and_onset": "across c", "lowest_plasmon_eV": 12.2, "interband_onset_eV": null, "reflectance_percent": {"450 nm": 38, "550 nm": 50, "633 nm": 55, "650 nm": 55}, "permittivity_at_633_nm": {"ε1": -3.4, "ε2": 15}, "interband_ε2": {"0.5 eV": 60, "0.75 eV": 30, "1 eV": 22, "1.25 eV": 17, "1.5 eV": 17, "2 eV": 14, "3 eV": 7.3, "5 eV": 7.6}, "plasmonic_quality_−ε1/ε2_at_633_nm": 0.23, "colour_CIELAB": {"L*": 76, "a*": 1, "b*": 13, "C*": 14}, "sunlight_absorbed_by_an_opaque_piece_percent": 44, "daylight_through_a_10_nm_film_percent": 37, "width_of_hyperbolic_range_eV": 0.0, "absorption_of_a_small_sphere_in_water_um2_per_um3": {"400 to 700 nm": 24, "700 to 1350 nm": 7.8}, "mean_interband_ε2_from_800_to_2500_nm": 26}, "structure": {"cell": {"a": 4.767, "c": 10.666}, "sites": [["Ba", "2g", 0, 0.5, 0.245], ["Pt", "1a", 0, 0, 0], ["Pt", "1b", 0.5, 0.5, 0], ["Pt", "2g", 0, 0.5, 0.6218], ["Sn", "1c", 0.5, 0.5, 0.5], ["Sb", "1d", 0, 0, 0.5], ["Sb", "2g", 0, 0.5, 0.8771]], "relaxed_in": "r²SCAN", "starting_structure": "a calculated one from the Alexandria database"}, "ground_state": {"method": "r²SCAN", "program": "dft", "energy_above_hull_meV_per_atom": 11, "magnetic_order": "none"}, "notes_on_the_results": {"notes": ["The free electrons' plasma energy is 4.21 eV (4.8 across c and 2.6 along c). The plasmon is given for light polarised across c, where the crystal conducts best. That polarisation's ε₁ first rises through zero at 1.76 eV, but with an ε₂ of 15 that is too damped to count as a plasmon. The lowest zero that is sharp, or has little loss, is the plasmon at 12.20 eV. By axis, the lowest plasmons are: none under 8 eV (a zero at 1.76 eV is too damped) across c and 2.47 eV (a zero at 0.19 eV is too damped) along c.", "For light polarised across c, the ε₂ of the transitions between bands is already over 1 at 0.3 eV, the lowest energy that is looked at, so no onset is given. A clear window, in which it stays under 1 just above the plasmon, is looked for only where the plasmon lies under 5 eV.", "At 633 nm, depending on the polarisation, it reflects 53% across c and 60% along c, a contrast of 7 points.", "The absorption of a small sphere of it in water has no strong, clear peak between 0.5 and 5 eV. The sphere's plasmon needs ε₁ near −3.5 and a small ε₂.", "From 6.37 eV to 7.38 eV, ε₁ is negative for one polarisation and positive for another, and that is the widest of several such stretches. But to count as hyperbolic it has to be larger in size than ε₂ in both, and no such range is 0.05 eV wide. Within that stretch it comes nearest at 7.16 eV, where ε is −1.0 + 5.9i across c and 1.0 + 6.0i along c."]}, "run_times": {"this_property": ["r²SCAN single point with independent-particle optics (10 atoms, 256 k-points, 128-point k-mesh for the optics, 176 bands, k·p interpolation between the k-points): 2.2 min on 4 vCPUs (AMD EPYC)."]}}